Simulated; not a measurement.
{"formula": "C9H9ClO3", "space_group": "P2_1", "property": "effective masses", "method": {"name": "r²SCAN+rVV10 without spin–orbit coupling or phonons, as the bare bands' conductivity masses, averaged over each edge's carriers at 300 K", "program": "The DFT code and BoltzTraP2 26.3.1"}, "notes": ["A carrier's mass is the harmonic mean over directions.", "The distance to the next band is the least at one k-point, among the states within 0.1 eV of the edge.", "A density-of-states mass gives the effective density of states at 300 K, and can lie under the conductivity mass where a band isn't parabolic.", "Coordinates of k are in the reciprocal axes of the conventional cell.", "The remaining notes are on the crystal's structure and ground state.", "In a crystal of molecules, the gap in r²SCAN+rVV10 was typically 35 to 45% narrower than by G₀W₀ in our tests."], "structure": {"cell": {"a": 6.169, "b": 6.873, "c": 10.479, "beta": 104.33}, "sites": [["C", "2a", 0.009, 0, 0.0097], ["C", "2a", 0.0218, 0.0444, 0.882], ["C", "2a", 0.0867, 0.4278, 0.4135], ["C", "2a", 0.179, 0.5878, 0.3418], ["C", "2a", 0.195, 0.0194, 0.114], ["C", "2a", 0.2249, 0.1007, 0.858], ["C", "2a", 0.3956, 0.0817, 0.09], ["C", "2a", 0.4128, 0.1204, 0.9631], ["C", "2a", 0.4216, 0.6256, 0.4129], ["H", "2a", 0.0682, 0.1526, 0.432], ["H", "2a", 0.0793, 0.7188, 0.3439], ["H", "2a", 0.1489, 0.452, 0.9739], ["H", "2a", 0.1836, 0.99, 0.2135], ["H", "2a", 0.242, 0.1325, 0.7598], ["H", "2a", 0.4369, 0.6557, 0.5168], ["H", "2a", 0.43, 0.667, 0.0551], ["H", "2a", 0.4826, 0.7514, 0.3683], ["H", "2a", 0.4763, 0.999, 0.5961], ["O", "2a", -0.0057, 0.461, 0.5026], ["O", "2a", 0.1242, 0.2525, 0.3771], ["O", "2a", 0.1766, 0.5335, 0.2112], ["Cl", "2a", 0.3705, 0.6066, 0.7781]], "relaxed_in": "r²SCAN+rVV10", "starting_structure": "a measured one from the Crystallography Open Database"}, "values": {"electron_mass_mₑ": 9.9, "electron_masses_by_direction_mₑ": {"along b": 4.2, "at 10° from the normal to the bc plane": 23, "at 10° from c": 43}, "electron_density_of_states_mass_mₑ": 8.5, "effective_density_of_conduction_states_at_300_K_per_cm3": 6.3e+20, "conduction_bottom_at": "zone-boundary point k = (0, 0, 0.5)", "distance_to_the_next_conduction_band_eV": 0.12, "hole_mass_mₑ": 3.3, "hole_masses_by_direction_mₑ": {"along b": 1.9, "along a": 3.0, "normal to the ab plane": 24}, "hole_density_of_states_mass_mₑ": 3.3, "effective_density_of_valence_states_at_300_K_per_cm3": 1.5e+20, "valence_top_at": "Γ", "distance_to_the_next_valence_band_eV": 0.42}, "ground_state": {"method": "r²SCAN+rVV10", "program": "dft", "energy_above_hull_meV_per_atom": 217, "magnetic_order": "none"}, "notes_on_the_results": {"on_the_method": {"known_error": "We have no test on crystals of molecules or on bands as narrow as its electrons' and holes', whose masses depend strongly on the functional, and whose real carriers often hop as small polarons."}}, "run_times": {"this_property": ["r²SCAN+rVV10 single point with band energies, 5 runs (44 atoms, 24 k-points): from 17 s (bands at 39 k-points) to 64 s (bands at 320 k-points) on 16 vCPUs (AMD EPYC), summing to 3.4 min.", "BoltzTraP2, band interpolation and Boltzmann transport (44 atoms, 4 bands, 490 irreducible k-points): 4 s on 4 vCPUs (AMD EPYC).", "Together these used 54 vCPU-minutes."]}}